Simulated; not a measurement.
{"material": "amorphous Ge₀.₉In₀.₁O₁.₉₅ on InGaP₂", "family": "amorphous insulators on silicon, germanium and other cubic channels", "design": {"channel": "InGaP2", "host": "Ge", "guest": "In", "share": 0.1, "nitrogen": 0}, "what": "one cell of amorphous Ge₀.₉In₀.₁O₁.₉₅", "formula": "In4Ge35O76", "method": "Quenched from the melt with the learned potential PET-MAD, which also gave the vibrations, and relaxed with its cell in r²SCAN (our DFT code). The gap with vibrations is from one snapshot, so its difference from the gap at rest is noisy. A gap is at Γ. It passes over one filled level for every 20 anions, and up to as many empty ones that are spread over fewer than ten atoms. The optical permittivity is from r²SCAN in VASP.", "check_against_measurements": {"summary": "This method failed its check, against internal photoemission from one group on 12 channels and photoemission from seven groups on silicon. Between channels, a change in the insulator's conduction edge over the channel's valence edge was 0.68 eV off (root mean square), where 0.5 was allowed and predicting no change gives 0.70. A change of insulator was 0.69 eV off for electrons, against 0.64, and 0.87 for holes, against 0.92. Without silica, both were about twice as far off as predicting no change. Against internal photoemission, the conduction edges of insulators other than silica lay 0.5 eV too low on silicon, on average, and 0.5 eV too high on germanium. Barriers for holes were 0.7 eV too high on average, and Al₂O₃'s and HfO₂'s on silicon 0.9 to 2.3 eV too high. Nine of the alloy channels weren't compared, SiGe among them. The channel's gap, which the barrier for electrons subtracts, is unchecked, as are the density, the permittivity and the bonds.", "properties": {}}, "caveats": ["By our own rule, a cell is partly crystallised if its cations' strongest Bragg peak is over half a perfect crystal's. Glassy ones have 0.15 to 0.4 of it, and some lie between.", "The hybrid's gaps of these glasses can miss those of real films by about 2 eV either way. Silica's is 9.9 eV against a measured 8.9 (Afanas'ev and Stesmans, 2000)."], "quench_ps": 15.0, "partly_crystallised": false, "density_g_cm3": 3.927, "optical_permittivity_zz": 2.733, "gap_ev": {"r2scan": 3.348, "hse06": 4.519, "dielectric_dependent_pbe0": 6.481, "dielectric_dependent_pbe0_with_vibrations": 6.331}, "cations": {"Ge": {"anions_around": 4.0, "median_bond_angstrom": 1.749}, "In": {"anions_around": 4.75, "median_bond_angstrom": 2.049}}, "largest_force_left_ev_angstrom": 0.053, "structure_from_learned_potential": {"lattice_angstrom": [[12.161, 0.0, 0.0], [0.0, 12.161, 0.0], [0.0, 0.0, 12.161]], "sites_fractional": [["O", 0.2593, 0.3961, 0.5907], ["Ge", 0.8254, 0.8928, 0.4074], ["In", 0.6474, 0.5902, 0.3013], ["O", 0.3002, 0.4063, 0.2418], ["O", 0.871, 0.5985, 0.6297], ["O", 0.8197, 0.014, 0.7351], ["O", 0.4753, 0.2181, 0.309], ["Ge", 0.9185, 0.2815, 0.9331], ["O", 0.8806, 0.0073, 0.1263], ["O", 0.7316, 0.858, 0.3089], ["O", 0.554, 0.899, 0.1092], ["O", 0.8215, 0.3709, 0.6331], ["O", 0.9747, 0.4177, 0.9252], ["O", 0.5325, 0.676, 0.7452], ["O", 0.3368, 0.229, 0.8998], ["Ge", 0.4246, 0.6506, 0.4379], ["O", 0.5652, 0.7044, 0.1834], ["O", 0.1944, 0.4089, 0.0356], ["O", 0.6387, 0.0774, 0.2007], ["O", 0.049, 0.9992, 0.7374], ["Ge", 0.4643, 0.2355, 0.9714], ["Ge", 0.7799, 0.0649, 0.6055], ["Ge", 0.8509, 0.6464, 0.1296], ["O", 0.4569, 0.0896, 0.5236], ["Ge", 0.7774, 0.4987, 0.5861], ["O", 0.111, 0.7238, 0.5179], ["Ge", 0.1761, 0.6806, 0.8132], ["Ge", 0.9007, 0.4675, 0.3684], ["Ge", 0.9142, 0.8896, 0.0528], ["O", 0.4765, 0.3207, 0.5325], ["O", 0.3579, 0.7559, 0.5158], ["O", 0.6299, 0.7309, 0.9499], ["O", 0.8432, 0.2619, 0.0549], ["O", 0.7543, 0.9575, 0.5163], ["O", 0.0492, 0.773, 0.2936], ["Ge", 0.922, 0.6689, 0.744], ["O", 0.1408, 0.8186, 0.844], ["O", 0.6819, 0.3118, 0.2148], ["O", 0.0501, 0.8512, 0.0789], ["Ge", 0.5391, 0.7628, 0.0541], ["O", 0.9037, 0.9249, 0.9163], ["Ge", 0.1787, 0.3183, 0.6816], ["O", 0.0006, 0.5667, 0.3943], ["O", 0.9305, 0.8071, 0.7045], ["Ge", 0.3044, 0.6624, 0.0435], ["O", 0.6508, 0.1099, 0.6633], ["O", 0.2686, 0.0078, 0.8331], ["O", 0.891, 0.4158, 0.2337], ["Ge", 0.8242, 0.2952, 0.1913], ["Ge", 0.5907, 0.0354, 0.0692], ["Ge", 0.7165, 0.6184, 0.9225], ["Ge", 0.2221, 0.8132, 0.5189], ["O", 0.5829, 0.2633, 0.9016], ["O", 0.4299, 0.5482, 0.5353], ["O", 0.2409, 0.188, 0.6893], ["Ge", 0.3939, 0.5158, 0.2381], ["O", 0.774, 0.5009, 0.4382], ["Ge", 0.5637, 0.5396, 0.7375], ["Ge", 0.9282, 0.9302, 0.7779], ["O", 0.95, 0.3502, 0.4391], ["O", 0.6418, 0.5183, 0.6168], ["O", 0.4045, 0.7589, 0.001], ["O", 0.5556, 0.7014, 0.4048], ["O", 0.8237, 0.7833, 0.0887], ["O", 0.5219, 0.4824, 0.2908], ["Ge", 0.2912, 0.3376, 0.1154], ["Ge", 0.9235, 0.2932, 0.5679], ["O", 0.0445, 0.2922, 0.6428], ["O", 0.0569, 0.2282, 0.9367], ["O", 0.2688, 0.112, 0.3482], ["O", 0.2785, 0.6768, 0.7166], ["O", 0.456, 0.4426, 0.7287], ["In", 0.5693, 0.8482, 0.2895], ["O", 0.2451, 0.8905, 0.641], ["Ge", 0.5165, 0.0429, 0.646], ["O", 0.4272, 0.3367, 0.0667], ["Ge", 0.3078, 0.971, 0.3289], ["O", 0.9937, 0.6266, 0.1201], ["O", 0.2108, 0.8994, 0.4085], ["In", 0.6947, 0.1505, 0.8472], ["O", 0.2192, 0.6204, 0.9369], ["O", 0.0588, 0.1276, 0.2237], ["O", 0.4382, 0.925, 0.3496], ["O", 0.2489, 0.9738, 0.1938], ["O", 0.6796, 0.0274, 0.9604], ["Ge", 0.3221, 0.1352, 0.7943], ["O", 0.2198, 0.7089, 0.1497], ["O", 0.5151, 0.9041, 0.6614], ["Ge", 0.9318, 0.0673, 0.2462], ["O", 0.6455, 0.1864, 0.4212], ["Ge", 0.2, 0.11, 0.2181], ["O", 0.8324, 0.6688, 0.8551], ["O", 0.8477, 0.1804, 0.2753], ["O", 0.0522, 0.6163, 0.7756], ["O", 0.1823, 0.3917, 0.8047], ["O", 0.8392, 0.2305, 0.8285], ["Ge", 0.6179, 0.1985, 0.2766], ["Ge", 0.1123, 0.3645, 0.9276], ["Ge", 0.4002, 0.4228, 0.5967], ["Ge", 0.1723, 0.9311, 0.7616], ["O", 0.4592, 0.1116, 0.7579], ["Ge", 0.0811, 0.7362, 0.1589], ["O", 0.6505, 0.5134, 0.8509], ["O", 0.8902, 0.7749, 0.4608], ["O", 0.7658, 0.5639, 0.0468], ["O", 0.93, 0.9802, 0.3597], ["O", 0.8734, 0.1589, 0.5542], ["O", 0.807, 0.6195, 0.2636], ["In", 0.4137, 0.774, 0.6879], ["Ge", 0.5018, 0.2066, 0.4526], ["O", 0.3881, 0.5604, 0.1002], ["O", 0.3413, 0.6207, 0.3261], ["Ge", 0.0086, 0.7087, 0.4145], ["O", 0.4706, 0.108, 0.0421], ["O", 0.2438, 0.2035, 0.122]]}, "structure_after_r2scan": {"lattice_angstrom": [[11.936, -0.205, -0.073], [-0.205, 12.196, -0.108], [-0.073, -0.108, 12.255]], "sites_fractional": [["O", 0.2553, 0.3883, 0.5843], ["Ge", 0.8239, 0.8897, 0.4066], ["In", 0.6491, 0.6066, 0.3043], ["O", 0.2992, 0.4037, 0.2466], ["O", 0.8721, 0.5936, 0.6253], ["O", 0.8206, 0.0088, 0.7344], ["O", 0.4728, 0.2115, 0.3042], ["Ge", 0.9228, 0.2811, 0.9299], ["O", 0.8753, 0.003, 0.1264], ["O", 0.728, 0.846, 0.3093], ["O", 0.5491, 0.8964, 0.1011], ["O", 0.8108, 0.3656, 0.6248], ["O", 0.9816, 0.4183, 0.9273], ["O", 0.5432, 0.6814, 0.7351], ["O", 0.3407, 0.2336, 0.9043], ["Ge", 0.4216, 0.6552, 0.439], ["O", 0.5623, 0.7072, 0.1814], ["O", 0.2018, 0.4065, 0.0384], ["O", 0.6329, 0.0659, 0.2036], ["O", 0.0527, 0.9941, 0.7468], ["Ge", 0.4692, 0.2388, 0.9796], ["Ge", 0.782, 0.0598, 0.6067], ["Ge", 0.8532, 0.6428, 0.128], ["O", 0.4528, 0.0956, 0.5221], ["Ge", 0.7732, 0.4941, 0.58], ["O", 0.1104, 0.7246, 0.5183], ["Ge", 0.1786, 0.6762, 0.8174], ["Ge", 0.9009, 0.4634, 0.3684], ["Ge", 0.9137, 0.887, 0.0531], ["O", 0.4774, 0.3279, 0.521], ["O", 0.3572, 0.7588, 0.5197], ["O", 0.6349, 0.7266, 0.9492], ["O", 0.8521, 0.2548, 0.0526], ["O", 0.7522, 0.9535, 0.5148], ["O", 0.0569, 0.7745, 0.2959], ["Ge", 0.9225, 0.6653, 0.7408], ["O", 0.147, 0.8139, 0.8518], ["O", 0.6772, 0.3011, 0.2006], ["O", 0.0522, 0.8563, 0.0835], ["Ge", 0.5413, 0.7575, 0.0502], ["O", 0.9008, 0.9202, 0.9176], ["Ge", 0.1781, 0.3189, 0.6836], ["O", 0.0031, 0.5664, 0.3908], ["O", 0.9296, 0.8035, 0.7047], ["Ge", 0.3018, 0.6565, 0.0443], ["O", 0.6543, 0.1116, 0.6619], ["O", 0.2756, 0.0109, 0.8385], ["O", 0.8909, 0.412, 0.2338], ["Ge", 0.8233, 0.2909, 0.1854], ["Ge", 0.5892, 0.0332, 0.0662], ["Ge", 0.7192, 0.6145, 0.9206], ["Ge", 0.2226, 0.8175, 0.5241], ["O", 0.5902, 0.268, 0.9116], ["O", 0.4225, 0.5523, 0.5333], ["O", 0.2356, 0.1885, 0.6956], ["Ge", 0.3912, 0.5187, 0.2424], ["O", 0.7726, 0.4987, 0.4336], ["Ge", 0.5627, 0.5435, 0.7309], ["Ge", 0.9263, 0.9253, 0.7805], ["O", 0.9497, 0.3497, 0.4406], ["O", 0.6373, 0.5177, 0.61], ["O", 0.4062, 0.7458, 0.9916], ["O", 0.5526, 0.7119, 0.4047], ["O", 0.8237, 0.7778, 0.0885], ["O", 0.5224, 0.4922, 0.2944], ["Ge", 0.2944, 0.3347, 0.1201], ["Ge", 0.9199, 0.2928, 0.5672], ["O", 0.0379, 0.2994, 0.6506], ["O", 0.0623, 0.2298, 0.9274], ["O", 0.268, 0.1197, 0.3534], ["O", 0.2883, 0.6712, 0.7296], ["O", 0.4519, 0.4444, 0.7214], ["In", 0.5633, 0.8569, 0.2816], ["O", 0.2479, 0.8846, 0.6522], ["Ge", 0.5134, 0.0503, 0.6431], ["O", 0.4341, 0.3369, 0.0773], ["Ge", 0.304, 0.9786, 0.3374], ["O", 0.9985, 0.6287, 0.1184], ["O", 0.2098, 0.9145, 0.4267], ["In", 0.6897, 0.1526, 0.8452], ["O", 0.2079, 0.6128, 0.9417], ["O", 0.0554, 0.1333, 0.2277], ["O", 0.4357, 0.9307, 0.3507], ["O", 0.2399, 0.9748, 0.2045], ["O", 0.6777, 0.0303, 0.9574], ["Ge", 0.3228, 0.1407, 0.7975], ["O", 0.2267, 0.7195, 0.1479], ["O", 0.5125, 0.9131, 0.6625], ["Ge", 0.9265, 0.0673, 0.246], ["O", 0.6461, 0.1902, 0.4178], ["Ge", 0.198, 0.1126, 0.2233], ["O", 0.8386, 0.6643, 0.8554], ["O", 0.8407, 0.1783, 0.2715], ["O", 0.0539, 0.6136, 0.7675], ["O", 0.191, 0.3968, 0.8043], ["O", 0.8386, 0.2323, 0.8248], ["Ge", 0.6175, 0.1921, 0.2737], ["Ge", 0.1208, 0.3673, 0.9255], ["Ge", 0.3978, 0.424, 0.5884], ["Ge", 0.176, 0.9271, 0.7716], ["O", 0.4609, 0.1238, 0.7538], ["Ge", 0.0855, 0.742, 0.1601], ["O", 0.6475, 0.5126, 0.8443], ["O", 0.8907, 0.7747, 0.4577], ["O", 0.7671, 0.558, 0.0426], ["O", 0.9268, 0.9823, 0.3585], ["O", 0.8761, 0.1549, 0.5538], ["O", 0.8113, 0.6185, 0.2609], ["In", 0.4173, 0.7766, 0.6918], ["Ge", 0.4999, 0.2095, 0.4472], ["O", 0.3826, 0.5576, 0.1045], ["O", 0.3347, 0.6224, 0.3276], ["Ge", 0.0087, 0.7082, 0.4117], ["O", 0.4706, 0.109, 0.043], ["O", 0.2453, 0.1996, 0.1239]]}, "run_times": ["r²SCAN and HSE06 on the channel's crystal in our DFT code (8 atoms): 85 s on 16 vCPUs (Intel Xeon).", "melt, quench and vibrations of the glass with PET-MAD, 6 runs (115 atoms): 875 to 4,370 s each on 4 vCPUs (AMD EPYC, Intel Xeon).", "r²SCAN relaxation of the glass in our DFT code, 6 runs (115 atoms): 143 to 921 s each on 16 vCPUs (AMD EPYC, Intel Xeon).", "levels of the glass in our DFT code, once with HSE06 and twice with dielectric-dependent PBE0, 6 runs (115 atoms): 534 to 955 s each on 16 vCPUs (AMD EPYC, Intel Xeon).", "melt and quench of the insulator on the channel with PET-MAD, 10 runs (233 atoms): 832 to 1,341 s each on 16 vCPUs (AMD EPYC, Intel Xeon).", "r²SCAN relaxation of the stack in our DFT code, 10 runs (233 atoms): 201 to 411 s each on 16 vCPUs (AMD EPYC, Intel Xeon)."]}